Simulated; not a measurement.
{"formula": "ScGaO3", "space_group": "C2/c", "property": "vacancy", "of": {"defect": "Sc vacancy", "site": ["Sc", "4e", 0, 0.0962, 0.25], "charge": 0}, "method": {"name": "r²SCAN supercell, relaxed in a fixed cell", "program": "dft", "known_error": "In 25 pure metals the vacancy's energy was 0.3 eV from the measured one on average and up to 1.1 eV off, and five vacancies other than O's in compounds with a gap were 0.2 to 1.1 eV too low; no alloy or metallic compound was checked, and of magnetic compounds only two oxides, whose O vacancies were 0.3 and 0.9 eV too high."}, "notes": ["It is in a supercell of 80 atoms that repeats every 10.3 Å.", "In the compound the chemical potential of Sc is at most its element's, and wherever it is lower, the vacancy costs less by as much.", "Only the neutral defect was calculated, though in a crystal with a gap a charged one may cost less.", "An element's sites are numbered in the order in which the structure lists them.", "The remaining notes are on the crystal's structure and ground state.", "The gap in r²SCAN is typically 20 to 30% too narrow, by our tests."], "caution": "Some of these results are doubtful; see the notes after them.", "structure": {"cell": {"a": 9.752, "b": 9.09, "c": 5.386, "beta": 100.1}, "sites": [["Sc", "4e", 0, 0.0962, 0.25], ["Sc", "4e", 0, 0.7188, 0.25], ["Ga", "8f", 0.1953, 0.4077, 0.3], ["O", "8f", 0.1113, 0.0919, 0.6245], ["O", "8f", 0.1133, 0.2547, 0.1121], ["O", "8f", 0.138, 0.4244, 0.6116]], "relaxed_in": "r²SCAN", "starting_structure": "a calculated one from the Alexandria database"}, "values": {"formation_energy_with_its_atom_put_in_its_element_eV": 13.18, "the_same_with_no_atom_moved_eV": 15.51, "element_as": "hcp Sc (space group P6_3/mmc, ferromagnetic in r²SCAN, unlike the real metal; the moments lower that metal by about 40 meV per Sc atom)", "change_of_net_moment_muB": 1.0}, "ground_state": {"method": "r²SCAN", "program": "dft", "energy_above_hull_meV_per_atom": 7, "magnetic_order": "none"}, "notes_on_the_results": {"notes": ["Of the sites that DFT relaxed, the cheapest is Sc1.", "Relaxing moves the nearest atoms: 6 O by between 0.20 Å inwards and 0.21 Å outwards. That counts only the distance from the site, and the whole move is up to 0.82 Å. The distances that shorten by 0.4 Å or more, to under 3.6 Å, are 1 O–O from 2.87 to 1.33 Å, 2 O–Sc from 3.80 to 3.24 Å, 2 Ga–O from 3.42 to 2.80 Å and 2 O–O from 4.24 to 3.44 Å.", "The crystal's gap in r²SCAN is 4.19 eV, and the vacancy leaves 1.0 empty states in it, about 0.4 eV above the valence band.", "Many real oxides, nitrides and halides trap a hole on one or two anions beside a cation's vacancy, and a functional without exact exchange tends to spread it. So such a vacancy's empty levels may lie much deeper in the gap, and nothing here shows that it is a shallow acceptor.", "A learned potential (PET-OMat) gave DFT its first guess, and found no other low minimum by pushing the atoms around this vacancy. From the undistorted crystal, DFT reached the same energy. Seven further starting structures for DFT, on one of the sites, had a new bond between two of the vacancy's anions, or one anion moved into the empty site. Those gave no clearly lower form. Also relaxed: Sc1 from a starting structure with an anion in the empty site, 1.13 eV higher (its largest move is O's 1.26 Å and its shortest new contact is O–O at 1.46 Å); Sc1 from a starting structure with bonded anions, 1.66 eV higher (its largest move is O's 1.78 Å, its shortest new contact is O–O at 1.37 Å and its highest filled level lies about 0.3 eV above the valence band); Sc1 from a starting structure with an anion in the empty site, 2.02 eV higher (its largest move is O's 1.89 Å, its shortest new contact is O–O at 1.32 Å and its highest filled level lies about 0.6 eV above the valence band); Sc1 from a starting structure with bonded anions, 2.68 eV higher; Sc1 from a starting structure with bonded anions, 2.94 eV higher. A further site was relaxed only with that potential, which puts Sc2 higher, though it can misrank them.", "The remaining notes are on the crystal's structure and ground state.", "The crystal lies 7 meV per atom above another structure of this formula, one from the Materials Project in space group P6_3cm."]}, "run_times": {"this_property": ["The learned potential PET-OMat, relaxations of a supercell with a vacancy (79 atoms, 2 defect positions): 97 s on 16 vCPUs (AMD EPYC).", "r²SCAN relaxation in a fixed cell, 19 runs (6 k-points): from 14 s (80 atoms, 5 steps) to 2.5 min (79 atoms, spin-polarised, 11 steps) on 16 vCPUs, summing to 21 min.", "r²SCAN single point, 20 runs (79 atoms, spin-polarised): from 22 s (6 k-points) to 1.8 min (3×3×3 k-mesh) on 16 vCPUs, summing to 14 min.", "r²SCAN single point, 2 runs (20 atoms): 5 s (24 k-points) and 15 s (108 k-points) on 4 vCPUs (AMD EPYC).", "Together these used 9.9 vCPU-hours.", "Its runs, timed or not, include those on the perfect crystal, but not any shared ones behind its element's energy."]}}